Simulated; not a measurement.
{"material": "amorphous Al₀.₆Ti₀.₄O₁.₇ on InGaAs₂", "family": "amorphous insulators on silicon, germanium and other cubic channels", "design": {"channel": "InGaAs2", "host": "Al", "guest": "Ti", "share": 0.4, "nitrogen": 0}, "what": "band alignment of amorphous Al₀.₆Ti₀.₄O₁.₇ and InGaAs₂(001), as the mean of 10 stacks", "method": "A stack is periodic, with two abrupt interfaces on InGaAs₂(001), and has no native oxide, interlayer, hydrogen or fixed charge. Both of the channel's faces end in Ga and In. The insulator has just enough extra anions to take the electrons of the faces' cut bonds. The channel is an unstrained, ordered cell of eight atoms, and not a random alloy. The insulator was melted and quenched between the faces by the learned potential PET-MAD, with every mass set to 25 u, under restraints that keep the channel whole, its back bonds free of anions, the anions apart and the film unpolarised. Then r²SCAN relaxed it for up to about eight steps at one k-point, with the channel's inner planes held, and lined up the two sides by the potentials at their atoms. The insulator's edges are medians over 6 cells of the glass alone, which PET-MAD quenched and r²SCAN relaxed. They are from PBE0 with 1/ε∞ of exact exchange, in one snapshot of PET-MAD's zero-point and 300 K vibrations. The channel's edges are HSE06's at r²SCAN's lattice, with the valence edge raised as spin–orbit coupling raises r²SCAN's. The code is our DFT code, but for the channel's lattice and spin–orbit shift and the glass's ε∞, which are VASP's. The optical permittivity is from r²SCAN in VASP.", "check_against_measurements": {"summary": "This method failed its check, against internal photoemission from one group on 12 channels and photoemission from seven groups on silicon. Between channels, a change in the insulator's conduction edge over the channel's valence edge was 0.68 eV off (root mean square), where 0.5 was allowed and predicting no change gives 0.70. A change of insulator was 0.69 eV off for electrons, against 0.64, and 0.87 for holes, against 0.92. Without silica, both were about twice as far off as predicting no change. Against internal photoemission, the conduction edges of insulators other than silica lay 0.5 eV too low on silicon, on average, and 0.5 eV too high on germanium. Barriers for holes were 0.7 eV too high on average, and Al₂O₃'s and HfO₂'s on silicon 0.9 to 2.3 eV too high. Nine of the alloy channels weren't compared, SiGe among them. The channel's gap, which the barrier for electrons subtracts, is unchecked, as are the density, the permittivity and the bonds.", "properties": {}}, "caveats": ["The potential feels no long-range field, and it sets where the ions near the interface end up, and so the interface's dipole. Melting eight pairs again in r²SCAN moved their mean barriers by up to 0.7 eV, and the standard errors leave that out.", "A stack has a gap if r²SCAN gives it over 0.3 eV at its one k-point. The others are averaged in, and the mean is unsound if they are the majority.", "By our own rule, a cell is partly crystallised if its cations' strongest Bragg peak is over half a perfect crystal's. Glassy ones have 0.15 to 0.4 of it, and some lie between.", "The hybrid's gaps of these glasses can miss those of real films by about 2 eV either way. Silica's is 9.9 eV against a measured 8.9 (Afanas'ev and Stesmans, 2000)."], "against_photoemission": "This very pair wasn't compared. In the check's Al₂O₃ on InGaAs₂, the insulator's conduction edge over the channel's valence edge is 0.27 eV below one group's measured value, and the barrier for holes is 1.33 eV above what follows from that group's gap of the insulator. This design may miss by another amount.", "percent_of_stacks_with_a_gap": 100.0, "channel_gap_ev": 0.52, "values": {"electron_barrier_ev": 2.024, "hole_barrier_ev": 3.308, "insulator_gap_ev": 5.853, "density_g_cm3": 3.096, "optical_permittivity": 3.406}, "standard_errors_of_sampling": {"electron_barrier_ev": 0.099, "hole_barrier_ev": 0.08, "insulator_gap_ev": 0.078, "density_g_cm3": 0.024, "optical_permittivity": 0.023}, "standard_deviation_between_stacks_ev": 0.245, "with_the_glass_edges_from": {"r2scan": {"electron_barrier_ev": 0.985, "hole_barrier_ev": 2.011}, "hse06": {"electron_barrier_ev": 1.535, "hole_barrier_ev": 2.758}, "dielectric_dependent_pbe0_at_rest": {"electron_barrier_ev": 2.095, "hole_barrier_ev": 3.443}}, "partly_crystallised_but_counted_with_the_rest": {"stacks": "0 of 10", "cells_of_the_glass": "0 of 6"}, "definitions": "The barrier for holes is the channel's valence edge less the insulator's, and that for electrons is the insulator's conduction edge less the channel's. By our own rule, the glass's valence edge passes over one filled level for every 20 anions, which in oxides usually puts it 0.2 to 0.7 eV under the highest, and with nitrogen can put it further. Its conduction edge passes over up to as many empty levels that are spread over fewer than ten atoms.", "run_times": ["r²SCAN and HSE06 on the channel's crystal in our DFT code (8 atoms): 279 s on 16 vCPUs (AMD EPYC).", "melt, quench and vibrations of the glass with PET-MAD, 6 runs (116 atoms): 2,642 to 3,675 s each on 4 vCPUs (AMD EPYC).", "r²SCAN relaxation of the glass in our DFT code, 6 runs (116 atoms): 158 to 396 s each on 16 vCPUs (AMD EPYC, Intel Xeon).", "levels of the glass in our DFT code, once with HSE06 and twice with dielectric-dependent PBE0, 6 runs (116 atoms): 231 to 496 s each on 16 vCPUs (AMD EPYC, Intel Xeon).", "melt and quench of the insulator on the channel with PET-MAD, 10 runs (262 atoms): 639 to 1,589 s each on 16 vCPUs (AMD EPYC, Intel Xeon).", "r²SCAN relaxation of the stack in our DFT code, 10 runs (262 atoms): 329 to 545 s each on 16 vCPUs (AMD EPYC)."]}